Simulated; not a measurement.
{"what": "Decomposition of POF3 in the gas", "formula": "POF3", "about": "The first step by which one uncharged molecule falls into two, in the gas, which competes with atomic layer deposition. Routes of several steps, chains of radicals, reactions between molecules and those on surfaces weren't searched, and any of them can be far faster. The molecule is a precursor, a co-reactant or a possible by-product of a cycle that deposits a conductor, and may never have been made. Formulas show which atoms are joined, and no multiple bonds.", "method": {"program": "The DFT code, in Gaussian basis sets, with all electrons and scalar relativity (X2C), but for the values that are marked as in plane waves.", "search": "The learned potential OrbMol-v2 searched each species' shapes, conformers and spins. It also ranked the breaking of every bond outside a ring, and the usual eliminations, in which an atom or group moves through a ring of up to six to another that then leaves. It sought the saddles of up to six with low products. DFT followed the loss of each ligand from a metal, and what the potential found likeliest of the rest. Retro-ene steps, those that break two bonds of a ring, and most within one alkyl group weren't searched.", "structures": "The lowest few forms of each low spin, and the saddles, were relaxed in PBE0-D3(BJ), which also gave the harmonic vibrations. That used x2c-TZVPPall on C and H, and the energies' basis on other atoms.", "energies": "Single points on those structures, each with a search for lower electronic states, in x2c-TZVPPall (quadruple zeta from K on) with added diffuse functions, and with no counterpoise correction. Open shells are unrestricted, and so is a singlet where that lowers it. Each species has the spin that is lowest in ωB97M-V, which is the main method, and a saddle has the molecule's. ωB97M(2) is a double hybrid, which can fail badly for a partly filled d shell.", "CCSD(T)": "On restricted Hartree–Fock orbitals, in x2c-TZVPPall, plus MP2's change on going to x2c-QZVPPall with added diffuse functions. Hf to Hg instead have cc-pwCVTZ-PP and cc-pwCVQZ-PP, with core potentials. The valence is correlated, with any shells just under it. It isn't extrapolated to a complete basis.", "plane_waves": "Four functionals that are used on metals' surfaces are shown for comparison, and enter no rate. They are PAW single points on the same structures and spins, with 10 Å or more between periodic images, and cutoffs centred on 510 or 570 eV. RPBE has no dispersion, and optB88-vdW is close kin to rev-vdW-DF2, so their agreement shows little.", "thermal_terms": "An ideal gas of rigid rotors with unscaled harmonic vibrations, in one conformer. The entropy of modes under about 100 cm⁻¹ is damped by Grimme's formula. All the methods share these terms, and the spin–orbit shift.", "charges_and_bond_orders": "Intrinsic charges come from the DFT code's own form of intrinsic atomic orbitals, and bond orders are Wiberg–Mayer indices in similar orbitals.", "rates": "A channel with a saddle has transition-state theory's rate, with no tunnelling. One without is a rough ceiling, as no path was calculated: the equilibrium constant, times the rate at which its products would rejoin at every collision of hard spheres 5 Å across. That ceiling and kT/h cap every channel. A barrier to rejoining, a change of spin or the need to line up can make the real rate lower by powers of ten. Each is then slowed to 100 Pa of N2 by Lindemann and Hinshelwood's formula, with strong collisions and harmonic states. They're forward rates alone, and an error of 10 kJ/mol changes one 8-fold at 300 °C. The shared entropies' error can be tenfold too, and isn't in the spread."}, "check_against_measurements": "On 36 measured main-group bond enthalpies (nearly all to H, halogens or alkyls, and none of them to Ga or In), ωB97M-V is off by a mean of 10 kJ/mol (3.1%), and passes the marks that were set beforehand. Those had too few cases like this molecule's fastest channel to check it. Against 5 measured rates of silanes' and aluminium alkyls' eliminations at high pressure, the rates were off by a mean factor of 18.1 in ωB97M-V, 19.8 in PBE0-D3(BJ) and 86.0 in r²SCAN-D4. As free-energy barriers, in ωB97M-V, 8 differences between them of over 0.2 eV (0.68 on average) were 29% off, and 100% had the right sign. So ωB97M-V missed our pass mark (tenfold, with differences under 50% off and 85% right in sign). No transition metal's rate was checked, nor the slowing at low pressure.", "searched": {"starts_of_the_molecule": 16, "channels_ranked_by_the_learned_potential": 3, "saddles_sought": 0, "saddles_that_it_found": 0}, "doubts": ["Some of these results are doubtful; see the notes after them."], "channels": [{"reaction": "POF3 → PF3 + O", "how": "a covalent bond breaks", "products_less_the_molecule": {"enthalpy_at_298_K_kJ_per_mol": {"ωB97M-V": 531.1, "PBE0-D3(BJ)": 535.1, "r²SCAN-D4": 554.7, "ωB97M(2)": 536.5, "CCSD(T)": 541.5}, "agreement": "They agree on its sign, and span 24 kJ/mol, or 4% of ωB97M-V's.", "the_same_in_plane_waves": {"rev-vdW-DF2": 553.6, "r²SCAN+rVV10": 564.2, "optB88-vdW": 543.0, "RPBE": 516.2}, "spin–orbit_shift_within_those_kJ_per_mol (only degenerate radicals' and atoms' first-order lowering)": -0.9, "PBE0-D3(BJ)_entropy_at_298_K_and_1_bar_J_per_mol_K": 148}, "spin": "Reaching the products' lowest spins needs a change of spin, whose crossing wasn't calculated.", "ceiling_on_the_forward_rate_at_300_°C": {"log10_per_s_in_100_Pa_of_N2": {"ωB97M-V": -31.9, "PBE0-D3(BJ)": -32.2, "r²SCAN-D4": -33.9, "ωB97M(2)": -32.4, "CCSD(T)": -32.8}, "in_ωB97M-V": {"at_high_pressure": {"log10_per_s": -30.6, "Arrhenius_energy_kJ_per_mol": 531, "log10_of_the_prefactor_per_s": 17.8}, "log10_of_the_share_of_10_Pa_of_this_reactant_that_this_step_alone_would_split_at_equilibrium": -18.3}}}, {"reaction": "POF3 → PF2O + F", "how": "a covalent bond breaks", "products_less_the_molecule": {"enthalpy_at_298_K_kJ_per_mol": {"ωB97M-V": 588.6, "PBE0-D3(BJ)": 568.3, "r²SCAN-D4": 571.6, "ωB97M(2)": 586.6, "CCSD(T)": 594.2}, "agreement": "They agree on its sign, and span 26 kJ/mol, or 4% of ωB97M-V's.", "the_same_in_plane_waves": {"rev-vdW-DF2": 579.9, "r²SCAN+rVV10": 580.2, "optB88-vdW": 572.0, "RPBE": 536.3}, "spin–orbit_shift_within_those_kJ_per_mol (only degenerate radicals' and atoms' first-order lowering)": -1.7, "PBE0-D3(BJ)_entropy_at_298_K_and_1_bar_J_per_mol_K": 159}, "ceiling_on_the_forward_rate_at_300_°C": {"log10_per_s_in_100_Pa_of_N2": {"ωB97M-V": -36.8, "PBE0-D3(BJ)": -35.1, "r²SCAN-D4": -35.4, "ωB97M(2)": -36.7, "CCSD(T)": -37.3}, "in_ωB97M-V": {"at_high_pressure": {"log10_per_s": -35.3, "Arrhenius_energy_kJ_per_mol": 588, "log10_of_the_prefactor_per_s": 18.3}, "log10_of_the_share_of_10_Pa_of_this_reactant_that_this_step_alone_would_split_at_equilibrium": -20.6}}}], "these_channels_together": {"conditions": "10 Pa of the vapour in 100 Pa of N2. In ωB97M-V at 300 °C the fastest is POF3 → PF3 + O, which has only a ceiling. It's for single molecules, with no oligomer counted.", "fastest_of_them_at_300_°C": "the same in every method", "log10_of_the_ceiling_on_the_forward_rate_per_s": {"100 °C": {"ωB97M-V": -57.2, "PBE0-D3(BJ)": -57.7, "r²SCAN-D4": -60.4, "ωB97M(2)": -57.9, "CCSD(T)": -58.6}, "200 °C": {"ωB97M-V": -41.8, "PBE0-D3(BJ)": -42.2, "r²SCAN-D4": -44.3, "ωB97M(2)": -42.4, "CCSD(T)": -42.9}, "300 °C": {"ωB97M-V": -31.9, "PBE0-D3(BJ)": -32.2, "r²SCAN-D4": -33.9, "ωB97M(2)": -32.4, "CCSD(T)": -32.8}, "400 °C": {"ωB97M-V": -25.0, "PBE0-D3(BJ)": -25.3, "r²SCAN-D4": -26.7, "ωB97M(2)": -25.4, "CCSD(T)": -25.8}}, "spread_across_methods_in_powers_of_ten": {"100 °C": 3.2, "200 °C": 2.5, "300 °C": 2.0, "400 °C": 1.7}, "°C_at_which_the_ceiling_on_the_forward_rate_reaches_0.01_per_s": {"ωB97M-V": "over 800", "PBE0-D3(BJ)": "over 800", "r²SCAN-D4": "over 800", "ωB97M(2)": "over 800", "CCSD(T)": "over 800"}, "°C_at_which_POF3 → PF3 + O_alone_would_split_1%_of_10_Pa_of_its_reactant_at_equilibrium": {"ωB97M-V": "over 800", "PBE0-D3(BJ)": "over 800", "r²SCAN-D4": "over 800", "ωB97M(2)": "over 800", "CCSD(T)": "over 800"}}, "species": [{"species": "POF3", "spin_in_ωB97M-V": "singlet", "in_PBE0-D3(BJ)": {"bond_lengths_Å": {"P–O": [1.44], "P–F": [1.53]}, "dipole_moment_D": 1.86, "highest_filled_level_eV": -10.47, "orbital_gap_eV": 9.91, "zero_point_energy_kJ_per_mol": 37.9, "entropy_at_298_K_J_per_mol_K": 286, "atoms_Å": "O 0.000 0.000 0.000; P 1.190 0.603 -0.534; F 2.187 -0.326 -1.232; F 2.108 1.325 0.456; F 1.004 1.684 -1.601"}}, {"species": "PF3", "spin_in_ωB97M-V": "singlet", "in_PBE0-D3(BJ)": {"bond_lengths_Å": {"P–F": [1.57]}, "atoms_Å": "F 0.000 0.000 0.000; P -0.505 -0.450 -1.419; F -0.763 -1.964 -1.078; F -1.989 0.050 -1.281"}}, {"species": "O", "spin_in_ωB97M-V": "triplet", "other_low_spins'_electronic_energies_over_it_kJ_per_mol": {"broken-symmetry singlet": {"ωB97M-V": 85.8, "PBE0-D3(BJ)": 72.3, "r²SCAN-D4": 61.5, "ωB97M(2)": 87.5}}}, {"species": "F", "spin_in_ωB97M-V": "doublet"}, {"species": "PF2O", "spin_in_ωB97M-V": "doublet", "in_PBE0-D3(BJ)": {"bond_lengths_Å": {"P–O": [1.46], "P–F": [1.56]}, "atoms_Å": "O 0.000 0.000 0.000; P 1.350 -0.537 -0.135; F 1.439 -2.065 -0.426; F 2.165 -0.005 -1.352"}}], "relaxed_again_in_plane_waves": {"method": "From the same search, relaxed in rev-vdW-DF2 with the spin held, and with vibrations by finite differences. Its entropy is harmonic, at 1 bar, with softer modes raised to 50 cm⁻¹.", "species": [{"species": "POF3", "in_rev-vdW-DF2": {"spin": "singlet", "entropy_at_298_K_J_per_mol_K": 288, "wavenumbers_cm⁻¹_(imaginary_as_negative)": "312 313 439 439 450 811 930 930 1366"}}]}, "notes_on_the_results": {"doubts": ["The fastest channel, POF3 → PF3 + O, needs a change of spin, so its real rate may be lower by many powers of ten."]}, "run_times": ["search over shapes, conformers and spins, with the learned potential OrbMol-v2, 3 runs (4 to 5 atoms): 12 to 14 s each on 4 vCPUs (AMD EPYC, Intel Xeon).", "rev-vdW-DF2 relaxations and vibrations in plane waves, in the DFT code (5 atoms): 194 s on 8 vCPUs (AMD EPYC).", "single points in four functionals in plane waves, in the DFT code, 6 runs (1 to 5 atoms): 48 to 95 s each on 8 vCPUs (AMD EPYC).", "PBE0-D3(BJ) relaxations and vibrations, in the DFT code, 5 runs (1 to 5 atoms): 5 to 58 s each on 4 vCPUs (AMD EPYC).", "single points in four functionals, with PBE0's charges and bond orders, in the DFT code, 6 runs (1 to 5 atoms): 4 to 20 s each on 4 vCPUs (AMD EPYC).", "survey of the ways to fall apart, with the learned potential OrbMol-v2 (5 atoms): 26 s on 4 vCPUs (AMD EPYC).", "CCSD(T) in a triple-zeta basis, and MP2 in a quadruple-zeta one, in the DFT code (5 atoms): 11 s on 8 vCPUs (AMD EPYC).", "CCSD(T) in a triple-zeta basis, and MP2 in a quadruple-zeta one, in the DFT code, 4 runs (1 to 4 atoms): 3 to 38 s each on 4 vCPUs (AMD EPYC)."]}